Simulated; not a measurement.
{"formula": "Bi4Ge3O12", "space_group": "I-43d", "property": "surface energy and band edges", "of": {"face": "(1 1 0)", "termination": "O, with half a plane of Bi at 0.64 Å, O at 1.06 Å and Ge at 1.57 Å beneath it as cut"}, "method": {"name": "r²SCAN on a slab, with HSE06 for the band edges that are marked so", "program": "dft", "known_error": "In our tests on ten faces, ionisation energies were on average 0.4 eV off in HSE06 and 0.8 in r²SCAN, and up to 1.1 and 1.7 too low (MgO), and seven faces' affinities 0.3 and 0.4 eV off on average, and up to 0.9 and 1.2; the surface energy is untested."}, "notes": ["The band edges are the crystal's own, and leave out the face's states in the gap.", "The cut isn't flat, but goes round some atoms.", "The cut breaks 15.3 Bi–O (2.18 to 2.61 Å) bonds per nm², for the two new faces together.", "The slab is bare and stoichiometric. A learned potential (PET-OMat) chose its cut and starting positions, from which r²SCAN relaxed it, with its middle held. A reconstruction may have been missed.", "The remaining notes are on the crystal's structure and ground state.", "With spin–orbit coupling a gap in r²SCAN is usually too narrow, so it needn't be nearer the real one than the gap without."], "caution": "Some of these results are doubtful; see the notes after them.", "structure": {"cell": {"a": 10.543}, "sites": [["Bi", "16c", 0.0865, 0.0865, 0.0865], ["Ge", "12a", 0.375, 0, 0.25], ["O", "48e", 0.0383, 0.1237, 0.6804]], "relaxed_in": "r²SCAN", "starting_structure": "a measured one from the Crystallography Open Database", "slab": {"atoms": 114, "thickness_A": 22.4, "surface_cell": {"a": 9.13, "b": 9.13, "gamma": 109.5}}}, "values": {"surface_energy_J_per_m2": 0.78, "ionisation_energy_eV": 6.82, "electron_affinity_eV": 2.64, "ionisation_energy_hse06_eV": 7.34, "electron_affinity_hse06_eV": 2.38, "gap_at_face_eV": 3.24, "filled_surface_states_above_valence_top_eV": 0.2, "empty_surface_states_below_conduction_bottom_eV": 0.74, "tensile_surface_stress_averaged_over_directions_N_per_m": 0.0, "outer_atoms_move_out_from_slab_middle_A": {"O": -0.3}}, "ground_state": {"method": "r²SCAN", "program": "dft", "energy_above_hull_meV_per_atom": 0, "magnetic_order": "none"}, "notes_on_the_results": {"notes": ["Relaxing moves O atoms by up to 1.4 Å, so the values are of a face that has rearranged, and may no longer end as it was cut.", "The values leave out spin–orbit coupling, which takes the crystal's gap from 4.18 to 3.71 eV, and can move both band edges.", "The remaining notes are on the crystal's structure and ground state.", "The ground state's band edges weren't searched for again with spin–orbit coupling, so its gap with that may be too wide.", "Without spin–orbit coupling, a wide gap in r²SCAN of an oxide of Bi is typically within about 10% of the measured edge of absorption."]}, "run_times": {"this_property": ["The learned potential PET-OMat, first guess at the structure, which DFT may not use (38 atoms): 11 s on 4 vCPUs (Intel Xeon).", "The learned potential PET-OMat, screening and relaxations of candidate slabs, 6 runs: from 7 s (at most 128 atoms) to 6.9 min (at most 200 atoms, 5 faces) on 16 vCPUs, summing to 21 min.", "r²SCAN relaxation in a fixed cell, 7 runs (cell with vacuum): from 71 s (76 atoms, 4 k-points, 8 steps) to 3.1 min (152 atoms, 2 k-points, 10 steps) on 16 vCPUs (AMD EPYC), summing to 14 min.", "r²SCAN single point, 16 runs: from 26 s (76 atoms, 4 k-points, cell with vacuum) to 13 min (190 atoms, 24 k-points, cell with vacuum) on 16 vCPUs (AMD EPYC), summing to 43 min.", "r²SCAN single point, 5 runs (38 atoms): from 28 s (20 k-points) to 2.5 min (66 k-points) on 4 vCPUs (AMD EPYC), summing to 5.7 min.", "r²SCAN single point, 2 runs (228 atoms, 24 k-points, cell with vacuum): 25 to 29 min each on 32 vCPUs (Intel Xeon).", "r²SCAN single point with band energies, 3 runs (114 atoms, cell with vacuum): from 2.3 min (4 k-points, bands at 12 k-points) to 3.9 min (9 k-points, bands at 14 k-points) on 16 vCPUs (AMD EPYC), summing to 8.6 min.", "r²SCAN single point with band energies, 2 runs (38 atoms, bands at 1 k-point): 15 s (2×2×2 k-mesh) and 23 s (3×3×3 k-mesh) on 4 vCPUs (AMD EPYC).", "HSE06 single point with band energies (38 atoms, 2×2×2 k-mesh, bands at 2 k-points): 55 s on 16 vCPUs (AMD EPYC).", "HSE06 single point, 3 runs (76 atoms, 4 k-points, cell with vacuum): 21 to 34 min each on 32 vCPUs (AMD EPYC), summing to 82 min.", "Together these used 96 vCPU-hours.", "These runs were for 6 cuts of its faces together."]}}